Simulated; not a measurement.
{"formula": "BaCdAs2O7", "space_group": "P-1", "property": "phonon spectrum", "method": {"name": "harmonic phonons by finite displacements in r²SCAN", "program": "The DFT code for the forces and phonopy 4.13 for the interpolation, with our own scripts for the force constants and sums", "known_error": "In our tests of r²SCAN on insulators without moments, the highest optical frequency at Γ, without any longitudinal shift, was typically 1.3% from the measured one (91 crystals) and the entropy at 298 K 1.2% (62), with nine in ten within about 6 and 4%, but one soft polar mode was 30% too low."}, "notes": ["The force constants are from frozen waves at 8 distinct wavevectors, on a superlattice that is at least 11 Å across.", "The LO–TO splitting is from Born charges and ε∞ found by perturbation theory with r²SCAN.", "The optical frequencies at Γ are without the shift of the longitudinal modes.", "The sums over the modes are given whether or not the crystal survives to each temperature, and leave out anharmonicity and thermal expansion.", "An instability between the calculated wavevectors could be missed, as could a weak one to a uniform strain.", "The Debye temperature is that of a Debye spectrum with the same mean frequency, and can lie far from the usual one, which rests on the sound waves.", "The dispersion's lines are in the reciprocal axes of the conventional cell, and run from Γ up to the wave that doubles the primitive cell. A point with * is interpolated, which is least sure for the lowest branches, and can make a real mode imaginary. At ζ = 0 the longitudinal modes have their shift for that direction.", "Wavevectors q are in the reciprocal axes of the conventional cell.", "The remaining notes are on the crystal's structure and ground state.", "The gap in r²SCAN is typically 20 to 30% too narrow, by our tests."], "structure": {"cell": {"a": 5.832, "b": 7.311, "c": 7.751, "alpha": 100.27, "beta": 90.7, "gamma": 97.48}, "sites": [["Ba", "2i", 0.1994, 0.2748, 0.4309], ["Cd", "2i", 0.1862, 0.1647, 0.8979], ["As", "2i", 0.2898, 0.6691, 0.8994], ["As", "2i", 0.3152, 0.777, 0.3144], ["O", "2i", 0.0922, 0.819, 0.891], ["O", "2i", 0.0955, 0.9048, 0.3174], ["O", "2i", 0.2146, 0.4569, 0.7796], ["O", "2i", 0.2841, 0.6161, 0.1138], ["O", "2i", 0.2877, 0.6459, 0.4697], ["O", "2i", 0.4223, 0.098, 0.6757], ["O", "2i", 0.4416, 0.2284, 0.1249]], "relaxed_in": "r²SCAN", "starting_structure": "a calculated one from the Materials Project"}, "values": {"has_imaginary_modes": false, "highest_frequency_cm-1": 929, "optical_frequencies_at_gamma_cm-1": [46, 55, 63, 68, 76, 87, 93, 97, 110, 116, 117, 121, 122, 130, 142, 145, 148, 154, 156, 158, 162, 174, 178, 206, 212, 234, 247, 268, 275, 289, 291, 298, 302, 328, 334, 353, 353, 363, 368, 373, 374, 388, 409, 416, 416, 454, 472, 539, 551, 748, 749, 777, 786, 826, 834, 837, 839, 851, 852, 867, 870, 877, 881], "highest_longitudinal_frequency_at_gamma_cm-1": 929, "frequencies_at_zone_boundary_cm-1": {"q = (0, 1/2, 0)": [29, 45, 46, 49, 64, 77, 77, 82, 93, 105, 107, 107, 119, 121, 126, 126, 133, 134, 141, 146, 152, 152, 158, 169, 170, 171, 204, 221, 227, 254, 267, 280, 284, 294, 302, 304, 333, 334, 349, 352, 366, 367, 374, 377, 400, 401, 415, 433, 456, 470, 551, 554, 745, 750, 783, 789, 830, 834, 838, 838, 848, 856, 865, 869, 886, 922], "q = (0, 0, 1/2)": [35, 40, 47, 56, 60, 65, 75, 82, 85, 88, 97, 100, 109, 117, 124, 125, 125, 136, 141, 146, 150, 152, 162, 164, 171, 181, 208, 214, 233, 250, 267, 278, 286, 291, 299, 307, 329, 337, 356, 359, 365, 367, 371, 383, 398, 409, 414, 454, 467, 478, 541, 549, 748, 760, 786, 807, 830, 831, 840, 845, 850, 853, 871, 876, 879, 883], "q = (1/2, 0, 0)": [45, 55, 58, 63, 67, 73, 75, 76, 93, 93, 100, 103, 112, 116, 124, 125, 140, 144, 145, 157, 166, 166, 172, 175, 188, 191, 210, 212, 236, 246, 271, 275, 282, 286, 316, 322, 343, 343, 352, 359, 362, 369, 382, 382, 395, 399, 424, 428, 445, 461, 542, 546, 740, 741, 798, 799, 833, 835, 842, 846, 860, 863, 867, 870, 875, 919], "q = (1/2, 0, 1/2)": [45, 50, 58, 61, 64, 68, 86, 86, 86, 92, 104, 104, 107, 112, 117, 125, 133, 133, 149, 160, 160, 168, 172, 174, 192, 193, 213, 215, 242, 245, 269, 271, 284, 285, 314, 322, 339, 342, 355, 359, 361, 367, 374, 393, 398, 418, 426, 436, 440, 455, 544, 544, 741, 742, 796, 807, 834, 835, 844, 845, 860, 865, 870, 871, 891, 891], "q = (0, 1/2, 1/2)": [50, 54, 56, 64, 68, 71, 71, 82, 95, 96, 105, 111, 111, 118, 124, 126, 128, 130, 144, 145, 149, 150, 159, 166, 166, 171, 205, 218, 231, 254, 267, 273, 290, 290, 298, 307, 331, 335, 359, 360, 362, 370, 371, 375, 404, 408, 414, 450, 454, 468, 546, 551, 750, 754, 782, 792, 831, 832, 840, 840, 850, 853, 867, 880, 885, 902], "q = (1/2, 1/2, 1/2)": [56, 58, 66, 69, 77, 80, 87, 90, 92, 95, 101, 106, 109, 110, 124, 130, 134, 141, 142, 144, 157, 158, 165, 169, 192, 193, 213, 218, 244, 250, 266, 268, 284, 286, 315, 322, 341, 344, 356, 357, 363, 370, 376, 385, 398, 409, 424, 430, 444, 454, 545, 546, 738, 741, 785, 811, 834, 839, 845, 851, 855, 862, 874, 874, 889, 892], "q = (1/2, 1/2, 0)": [59, 64, 65, 69, 80, 80, 89, 90, 91, 97, 97, 100, 105, 107, 129, 131, 131, 145, 152, 152, 156, 164, 167, 170, 188, 193, 208, 214, 236, 254, 271, 271, 285, 286, 318, 321, 342, 345, 354, 361, 362, 365, 374, 374, 397, 407, 420, 425, 444, 460, 544, 548, 739, 740, 782, 806, 832, 840, 844, 849, 854, 859, 868, 871, 896, 908]}, "dispersion_cm-1": {"(ζ, 0, 0)": {"ζ = 0": [0, 0, 0, 46, 56, 63, 68, 82, 87, 93, 99, 110, 116, 117, 122, 126, 142, 144, 145, 151, 154, 156, 158, 167, 174, 184, 207, 212, 234, 263, 268, 275, 290, 291, 298, 302, 334, 335, 353, 355, 366, 368, 373, 374, 399, 409, 416, 434, 455, 472, 539, 551, 748, 751, 786, 787, 832, 834, 837, 844, 851, 866, 870, 871, 877, 915], "ζ = 1/4*": [27, 34, 54, 60, 64, 68, 74, 84, 87, 95, 97, 105, 107, 117, 122, 126, 136, 144, 150, 155, 156, 165, 169, 173, 180, 182, 207, 212, 237, 255, 270, 273, 288, 290, 308, 310, 337, 339, 353, 355, 366, 369, 375, 381, 396, 407, 417, 432, 450, 467, 540, 549, 743, 745, 793, 793, 831, 837, 839, 845, 855, 866, 867, 873, 874, 917], "ζ = 1/2": [45, 55, 58, 63, 67, 73, 75, 76, 93, 93, 100, 103, 112, 116, 124, 125, 140, 144, 145, 157, 166, 166, 172, 175, 188, 191, 210, 212, 236, 246, 271, 275, 282, 286, 316, 322, 343, 343, 352, 359, 362, 369, 382, 382, 395, 399, 424, 428, 445, 461, 542, 546, 740, 741, 798, 799, 833, 835, 842, 846, 860, 863, 867, 870, 875, 919]}, "(0, ζ, 0)": {"ζ = 0": [0, 0, 0, 46, 57, 63, 68, 77, 87, 93, 110, 113, 117, 119, 122, 123, 134, 142, 145, 154, 155, 158, 159, 168, 174, 178, 212, 214, 234, 247, 268, 278, 291, 292, 301, 302, 332, 334, 353, 355, 363, 368, 373, 380, 388, 409, 416, 433, 458, 472, 551, 554, 748, 749, 785, 786, 830, 834, 837, 839, 851, 853, 867, 870, 877, 924], "ζ = 1/4*": [19, 24, 46, 50, 62, 66, 71, 79, 85, 100, 108, 113, 117, 120, 124, 124, 133, 138, 146, 150, 153, 156, 160, 166, 171, 176, 207, 219, 230, 251, 268, 279, 287, 294, 300, 304, 332, 334, 351, 354, 364, 369, 371, 379, 392, 406, 415, 433, 457, 471, 551, 554, 746, 750, 784, 788, 830, 834, 837, 839, 849, 855, 866, 870, 882, 923], "ζ = 1/2": [29, 45, 46, 49, 64, 77, 77, 82, 93, 105, 107, 107, 119, 121, 126, 126, 133, 134, 141, 146, 152, 152, 158, 169, 170, 171, 204, 221, 227, 254, 267, 280, 284, 294, 302, 304, 333, 334, 349, 352, 366, 367, 374, 377, 400, 401, 415, 433, 456, 470, 551, 554, 745, 750, 783, 789, 830, 834, 838, 838, 848, 856, 865, 869, 886, 922]}, "(0, 0, ζ)": {"ζ = 0": [0, 0, 0, 46, 55, 63, 68, 76, 87, 93, 98, 110, 117, 119, 122, 124, 140, 142, 145, 149, 154, 158, 158, 165, 174, 179, 207, 212, 234, 247, 268, 275, 290, 291, 299, 302, 329, 334, 353, 362, 367, 368, 373, 376, 398, 409, 416, 453, 472, 474, 539, 551, 748, 761, 786, 806, 827, 834, 837, 844, 851, 853, 870, 877, 878, 886], "ζ = 1/4*": [21, 26, 44, 47, 56, 63, 73, 75, 86, 91, 98, 105, 113, 122, 123, 124, 132, 140, 142, 148, 152, 155, 161, 164, 173, 181, 208, 213, 233, 249, 269, 275, 288, 292, 298, 305, 328, 336, 354, 362, 365, 368, 371, 380, 398, 409, 415, 453, 469, 477, 540, 550, 748, 761, 786, 806, 828, 833, 838, 845, 850, 853, 870, 877, 879, 885], "ζ = 1/2": [35, 40, 47, 56, 60, 65, 75, 82, 85, 88, 97, 100, 109, 117, 124, 125, 125, 136, 141, 146, 150, 152, 162, 164, 171, 181, 208, 214, 233, 250, 267, 278, 286, 291, 299, 307, 329, 337, 356, 359, 365, 367, 371, 383, 398, 409, 414, 454, 467, 478, 541, 549, 748, 760, 786, 807, 830, 831, 840, 845, 850, 853, 871, 876, 879, 883]}}, "density_of_states": {"bin_width_cm-1": 50, "percent_of_modes": [2, 14, 14, 10, 5, 8, 6, 10, 6, 3, 3, 0, 0, 0, 2, 3, 7, 8, 1]}, "mean_frequency_cm-1": 361, "mean_frequency_by_element_cm-1": {"Ba": 96, "Cd": 118, "As": 322, "O": 445}, "debye_temperature_of_the_mean_frequency_K": 692, "widest_gap_cm-1": 183, "branch_groups": [{"branches": 26, "range_cm-1": [0, 193], "kinetic_energy_percent": {"O": 34, "Ba": 23, "As": 22, "Cd": 21}}, {"branches": 2, "range_cm-1": [204, 221], "kinetic_energy_percent": {"O": 58, "As": 34}}, {"branches": 22, "range_cm-1": [227, 478], "kinetic_energy_percent": {"O": 84, "As": 14}}, {"branches": 2, "range_cm-1": [539, 555], "kinetic_energy_percent": {"O": 75, "As": 25}}, {"branches": 4, "range_cm-1": [738, 813], "kinetic_energy_percent": {"O": 86, "As": 14}}, {"branches": 10, "range_cm-1": [826, 929], "kinetic_energy_percent": {"O": 85, "As": 15}}], "zero_point_energy_meV_per_atom": 67.1, "vibrational_free_energy_meV_per_atom": {"50 K": 67, "100 K": 64, "200 K": 52, "298 K": 31, "600 K": -66, "1000 K": -250}, "vibrational_entropy_J_per_K_mol_atoms": {"50 K": 2.6, "100 K": 7.5, "200 K": 16.3, "298 K": 23.2, "600 K": 37.9, "1000 K": 50.0}, "isochoric_heat_capacity_J_per_K_mol_atoms": {"50 K": 4.7, "100 K": 9.8, "200 K": 15.6, "298 K": 18.9, "600 K": 22.8, "1000 K": 24.1}, "isochoric_specific_heat_at_298_K_J_per_g_K": 0.405, "mean_on_site_force_constant_N_per_m": {"Ba": 93, "Cd": 131, "As": 770, "O": 254}, "rms_displacement_along_one_axis_at_298_K_Å": {"Ba": 0.1, "Cd": 0.105, "As": 0.084, "O": 0.109}, "rms_displacement_along_one_axis_at_0_K_Å": {"Ba": 0.039, "Cd": 0.041, "As": 0.037, "O": 0.062}, "rms_displacement_by_axis_at_298_K_Å": {"Ba": {"a": 0.115, "b": 0.093, "c": 0.094}, "Cd": {"a": 0.087, "b": 0.135, "c": 0.089}, "As": {"a": 0.08, "b": 0.085, "c": 0.086}, "O": {"a": 0.112, "b": 0.11, "c": 0.106}}}, "ground_state": {"method": "r²SCAN", "program": "dft", "energy_above_hull_meV_per_atom": 0, "magnetic_order": "none"}, "notes_on_the_results": {"notes": ["The zone's boundary is listed only where a wave doubles the cell. The softest mode there has 45% of its kinetic energy on Ba, 24% on As, 17% on O and 14% on Cd, and moves the atoms mostly along a. Ba moves furthest."]}, "run_times": {"this_property": ["r²SCAN single point, 298 runs: from 7 s (22 atoms, 64 k-points) to 80 s (44 atoms, 32 k-points) on 16 vCPUs, summing to 2.5 h.", "r²SCAN DFPT permittivity and Born charges with their ground state (22 atoms, 36 k-points, further k-points of its own for the field's response): 30 s on 16 vCPUs (AMD EPYC).", "phonopy, phonon spectrum and thermal properties from given force constants (22 atoms): 10 s on 4 vCPUs (AMD EPYC).", "phonopy, phonon density of states from given force constants (22 atoms): 4 s on 4 vCPUs (AMD EPYC).", "phonopy, phonon dispersion from given force constants (22 atoms): 2 s on 4 vCPUs (Intel Xeon).", "Together these used 40 vCPU-hours."]}}